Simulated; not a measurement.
{"formula": "Rb2AlNp3O12", "space_group": "C2/m", "property": "magnetic ground state among collinear orders", "method": {"name": "r²SCAN+U (U = 1 eV on Np)", "program": "dft", "known_error": "Our tests don't give its error for the magnetic order of a compound of Np or Pu, and it can choose the wrong order, or give one to a crystal that really has none."}, "notes": ["The moments are spins alone, and a site's is that within a sphere whose radius is about 0.4 of its atom's shortest bond.", "A label such as Np2 counts that element's sites, in the structure's order.", "The values with spin–orbit coupling rest on a further run, with no atom moved and the spins started along c. All the others leave it out. A small change in an actinide's spin doesn't show that the coupling matters little.", "The moments on neptunium are the spins alone, without the orbital moment, which opposes the spin and is usually as large or larger. The real moments on neptunium, and their order, may be quite different, or they may vanish.", "With spin–orbit coupling a gap in r²SCAN+U is usually too narrow, so it needn't be nearer the real one than the gap without.", "With a U, an order of the f orbitals can distort a crystal far more than it really does."], "caution": "Some of these results are doubtful; see the notes after them.", "values": {"magnetic_order": "antiferromagnetic", "kind_of_order_is_decided_in_this_method": true, "net_moment_μB_per_formula_unit": 0.0, "site_moments_μB": {"Np2": [0.96, -0.96], "O3": [0.04, -0.04]}, "with_spin_orbit": {"sizes_of_spin_moments_μB": {"Np": {"from": 0.0, "to": 0.88}}}, "without_it_on_the_same_k_points": {"sizes_of_spin_moments_μB": {"Np": {"from": 0.0, "to": 0.96}}}, "list_of_orders": [{"order": "the ground state's order (spins opposed in all of the Np2–Np2 pairs at 3.88 Å, all at 6.10 Å and all at 6.79 Å)", "energy_meV_per_magnetic_atom": -5.2}, {"order": "spins opposed in all of the Np2–Np2 pairs at 3.88 Å, all at 6.10 Å and none at 6.79 Å", "energy_meV_per_magnetic_atom": -5.0}, {"order": "spins opposed in all of the Np2–Np2 pairs at 3.88 Å, none at 6.10 Å and all at 6.79 Å", "energy_meV_per_magnetic_atom": -4.7}, {"order": "spins opposed in all of the Np2–Np2 pairs at 3.88 Å, none at 6.10 Å and none at 6.79 Å", "energy_meV_per_magnetic_atom": -4.5}, {"order": "parallel spins", "energy_meV_per_magnetic_atom": 0}]}, "structure": {"cell": {"a": 12.193, "b": 7.754, "c": 7.291, "beta": 119.87}, "sites": [["Rb", "4i", 0.3765, 0, 0.6411], ["Al", "2a", 0, 0, 0], ["Np", "2c", 0, 0, 0.5], ["Np", "4e", 0.25, 0.25, 0], ["O", "4i", 0.0531, 0, 0.2935], ["O", "4i", 0.3289, 0, 0.0614], ["O", "8j", 0.1203, 0.1755, 0.0562], ["O", "8j", 0.1302, 0.1893, 0.6664]], "relaxed_in": "r²SCAN+U (U = 1 eV on Np)", "starting_structure": "a calculated one from the Alexandria database"}, "ground_state": {"method": "r²SCAN+U", "program": "dft", "energy_above_hull_meV_per_atom": 58}, "notes_on_the_results": {"notes": ["By their coarse meshes of k-points, the list's energies can be several meV off.", "The crystal's relaxation began in space group R-3m with 18 atoms in the primitive cell, and didn't keep that symmetry.", "Spins are opposed in all of the Np2–Np2 pairs at 3.88 Å. The spins form alternating (110) layers, 3.1 Å apart.", "This is the lowest state found from nine collinear starts. The list's distances and energies, per magnetic atom, are from rougher runs with fewer k-points, on the structure relaxed from parallel spins. With the full k-points, and relaxed only where that promised a gain, this state lies 5.2 meV per magnetic atom below parallel spins. Relaxing this order promised next to no gain, so its structure is the one to which the parallel start relaxed. The list leaves out further states, from −0.7 up. The atoms that count as magnetic here are 2/3 of the Np.", "The electrons with a U may settle in several states, and this is the lowest that a search found in this cell. The orbitals with a U have less symmetry than the starting structure, and the atoms were free to follow. A run that starts from free atoms' orbitals, with high parallel spins, ends instead in a metal. That lies 17 meV per atom above the lowest state that a search of the orbitals finds, with both on a starting guess that a learned potential had relaxed and DFT hadn't."]}}